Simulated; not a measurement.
{"formula": "Sr2LaAgTe4", "space_group": "P2/m", "property": "spin–orbit splittings at the band edges", "method": {"name": "r²SCAN with spin–orbit coupling", "program": "dft", "known_error": "In our tests on 11 semiconductors with no atom heavier than tellurium, r²SCAN's split-off energies were typically 5% under the measured ones (in Carrier and Wei, arXiv:cond-mat/0403409), while its gaps are usually too narrow, and its spin splittings have had only one test against measurement (Sakano et al., arXiv:1205.3005)."}, "notes": ["The bands, and so the gap, were made self-consistent with spin–orbit coupling, with no atom moved.", "The crystal has an inversion, which with time reversal keeps every level twofold, so no band's spins are split.", "Coordinates of k are in the reciprocal axes of the conventional cell.", "The remaining notes are on the crystal's structure and ground state.", "r²SCAN+rVV10 puts Cu's and Ag's filled d levels too high, so such a compound's gap is typically 0.6 to 1.1 eV too narrow, and can close."], "structure": {"cell": {"a": 7.902, "b": 4.625, "c": 7.989, "beta": 109.94}, "sites": [["Ag", "1a", 0, 0, 0], ["Sr", "1f", 0, 0.5, 0.5], ["Sr", "1g", 0.5, 0, 0.5], ["La", "1e", 0.5, 0.5, 0], ["Te", "2m", 0.2514, 0, 0.7587], ["Te", "2n", 0.2382, 0.5, 0.2306]], "relaxed_in": "r²SCAN+rVV10", "starting_structure": "a calculated one from the Alexandria database"}, "values": {"r²SCAN_gap_without_the_coupling_eV": 0.91, "r²SCAN_gap_with_the_coupling_eV": 0.87, "valence_top_at": "zone-boundary point k = (0.5, 0, 0)", "conduction_bottom_at": "Γ", "valence_spin_splitting_meV": 0, "valence_spin_splitting_coefficient_α_eV_Å": 0, "conduction_spin_splitting_meV": 0, "conduction_spin_splitting_coefficient_α_eV_Å": 0}, "ground_state": {"method": "r²SCAN+rVV10", "program": "dft", "energy_above_hull_meV_per_atom": 107, "magnetic_order": "none"}, "notes_on_the_results": {"notes": ["Without the coupling, neither edge is a threefold level that lies clear of the other bands, so no split-off energy is given."]}, "run_times": {"this_property": ["r²SCAN single point, 2 runs (8 atoms): 6 s (32 k-points) and 12 s (128 k-points) on 4 vCPUs (AMD EPYC).", "r²SCAN single point with band energies (8 atoms, 80 k-points, bands at 141 k-points): 13 s on 16 vCPUs (AMD EPYC).", "r²SCAN single point with band energies, 2 runs (8 atoms, 80 k-points): 13 s (bands at 23 k-points) and 19 s (bands at 61 k-points) on 4 vCPUs (AMD EPYC).", "r²SCAN+SOC single point with band energies (8 atoms, 54 k-points, with a search for the band edges over many further k-points): 14 s on 16 vCPUs (AMD EPYC).", "Together these used 11 vCPU-minutes."]}}